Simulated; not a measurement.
{"formula": "Cs3Ru2OCl10", "space_group": "I4/mmm", "property": "band gap", "method": {"name": "HSE06, without phonons or spin–orbit coupling", "program": "dft", "known_error": "In our one test on a magnet of a 4d or 5d metal HSE06's gap was about 2 eV wider than the measured one, and in 44 magnetic insulators of 3d metals it missed by 0.7 eV on average."}, "notes": ["HSE06's band edges were sought on its k-mesh, at points where the ground state's bands lie at or near their edges, and where its own levels pointed to a narrower gap. So a place that symmetry doesn't fix is usually taken from those bands, and is only rough.", "Coordinates of k are in the reciprocal axes of the conventional cell.", "The remaining notes are on the crystal's structure and ground state.", "Without a U, r²SCAN+rVV10 can turn an insulating oxide or halide with moments into a metal.", "r²SCAN+rVV10 can give a metal moments that are too large, or that the real one lacks, and can choose the wrong order."], "caution": "The crystal's structure or ground state is in some doubt; see the notes after the results.", "structure": {"cell": {"a": 7.335, "c": 17.205}, "sites": [["Cs", "2a", 0, 0, 0], ["Cs", "4d", 0, 0.5, 0.25], ["Ru", "4e", 0, 0, 0.3948], ["O", "2b", 0, 0, 0.5], ["Cl", "4e", 0, 0, 0.2581], ["Cl", "16m", 0.2256, 0.2256, 0.3893]], "relaxed_in": "r²SCAN+rVV10", "starting_structure": "a calculated one, made by putting other elements into a structure from the Materials Project or the Crystallography Open Database and relaxing it with the learned potential PET-OMat"}, "values": {"band_gap_eV": 0.81, "gap_type": "indirect", "valence_top_at": "zone-boundary point k = (0.5, 0.5, 0)", "conduction_bottom_at": "Γ", "least_direct_gap_eV": 1.48, "least_direct_gap_at": "near k = (0.25, 0.25, 1)"}, "ground_state": {"method": "r²SCAN+rVV10", "program": "dft", "energy_above_hull_meV_per_atom": 17, "band_gap_eV": 0.0, "magnetic_order": "antiferromagnetic"}, "notes_on_the_results": {"notes": ["The structure was relaxed as a metal's, since r²SCAN+rVV10 leaves it no gap.", "The remaining notes are on the crystal's structure and ground state.", "The Ru ions lie on a symmetry axis and, by a rough count from the net moment, may have their d level partly filled. Uniform strains that split it led to no clearly lower state, but no run started from a Jahn–Teller distortion that alternates from ion to ion. So r²SCAN+rVV10 could have missed a gap that needs such a distortion, or an order of the orbitals or charges.", "The ground state's Fermi level lies about 0.2 eV above a gap of about 0.7 eV, with 1 electron between them for every 16 atoms, and about 0.1 eV below a gap of about 0.6 eV, with 1 hole between them for every 16 atoms.", "The ground state leaves out spin–orbit coupling, which is strong on Ru, and can change or remove the moments, and with them the order and any gap."]}, "run_times": {"this_property": ["HSE06 single point with band energies (16 atoms, 32 k-points, bands at 3 k-points, spin-polarised): 76 s on 16 vCPUs (AMD EPYC).", "HSE06 single point with band energies (16 atoms, 32 k-points, bands at 3 k-points, spin-polarised): 89 s on 32 vCPUs (AMD EPYC).", "PBEsol+U single point, 4 runs (16 atoms, 9 k-points, spin-polarised): 9 to 18 s each on 4 vCPUs, summing to 51 s.", "PBEsol+U search for the lowest filling of the orbitals (16 atoms, 9 k-points, spin-polarised, light settings): 39 s on 4 vCPUs (AMD EPYC).", "Together these used 74 vCPU-minutes."]}}